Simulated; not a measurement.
{"formula": "C10H10O6", "space_group": "P-1", "property": "large polarons", "method": {"name": "r²SCAN+rVV10, by Fröhlich's model and Feynman's solution of it, from the band masses, the Born charges and the vibrations at Γ, with the response to a field in r²SCAN", "program": "dft", "known_error": "In our tests on six simple semiconductors and halides, the electrons' coupling lay within 20% of the value that follows from measurements in five (listed by Devreese, arXiv:cond-mat/0004497) and was half of it in CuCl (whose measured phonon we took from memory), and holes, edges of d or f bands and compounds of Pb, Bi or Po weren't tested."}, "notes": ["Masses are in electron masses, at the polar phonons' energy from each band edge, and α is the Fröhlich coupling. The model leaves out short-range forces, which can trap a carrier whatever its α.", "Here k is in the reciprocal vectors of the cell that is given.", "The remaining notes are on the crystal's structure and ground state.", "In a crystal of molecules, the gap in r²SCAN+rVV10 was typically 35 to 45% narrower than by G₀W₀ in our tests."], "values": {"electron_frohlich_coupling": null, "electron_polaron_binding_meV": null, "electron_polaron_mass_m_e": null, "hole_frohlich_coupling": 3.16, "hole_polaron_binding_meV": null, "hole_polaron_mass_m_e": null, "mean_longitudinal_polar_phonon_meV": 77}, "structure": {"cell": {"a": 6.318, "b": 6.768, "c": 6.662, "alpha": 103.05, "beta": 115.58, "gamma": 107.34}, "sites": [["C", "2i", 0.0269, 0.2081, 0.1295], ["C", "2i", 0.0692, 0.2988, 0.6593], ["C", "2i", 0.1485, 0.5377, 0.8145], ["C", "2i", 0.2169, 0.9558, 0.0752], ["C", "2i", 0.2429, 0.1628, 0.2045], ["H", "2i", 0.2176, 0.0919, 0.6262], ["H", "2i", 0.2329, 0.5557, 1.0039], ["H", "2i", 0.304, 0.6539, 0.8054], ["H", "2i", 0.3882, 0.9259, 0.139], ["H", "2i", 0.4318, 0.2889, 0.3655], ["O", "2i", 0.0718, 0.4183, 0.2665], ["O", "2i", 0.158, 0.8396, 0.5015], ["O", "2i", 0.2728, 0.2574, 0.7211]], "relaxed_in": "r²SCAN+rVV10", "starting_structure": "a measured one from the Crystallography Open Database"}, "ground_state": {"method": "r²SCAN+rVV10", "program": "dft", "energy_above_hull_meV_per_atom": 212, "magnetic_order": "none"}, "notes_on_the_results": {"notes": ["ε∞ is 2.74 and ε₀ is 3.41, and 1/ε∞ − 1/ε₀, as a mean over directions, is 0.0702. The longitudinal polar modes that screen most lie between 20 and 351 meV. One mean stands for them only roughly.", "Electrons, at the zone-boundary point k = (0, 0, 0.5): the conductivity mass is 2.0, and α uses ⟨√m⟩² = 2.6. Summed over the polar modes, α is 1.55, and with a mean phonon of 81 meV the length √(ħ/2mω) is 4.2 Å. The polaron is bound by 128 meV, and its mass is 3.1. With the band's anisotropy, the coupling is taken to add to the polaron's mass as α = 2.15 would in a round band. By direction and band, the masses run from about 1.2 to 20 or more, so one mass stands for them only roughly. So heavy a carrier, with so short a length, may really be a small polaron, which this model doesn't describe. None of these numbers for the electrons counts as a value, since in r²SCAN+rVV10 another valley at the zone-boundary point k = (0.5, −0.5, 0), or a flat stretch of the band, lies within 0.05 eV of their edge, and the model leaves that out.", "Holes, at Γ: the conductivity mass is 7.9, and α uses ⟨√m⟩² = 9.6. Summed over the polar modes, α is 3.16, and with a mean phonon of 79 meV the length √(ħ/2mω) is 2.2 Å. The polaron is bound by 261 meV, and its mass is 21. With the band's anisotropy, the coupling is taken to add to the polaron's mass as α = 4.12 would in a round band. By direction and band, the masses run from about 3.6 to 28 or more, so one mass stands for them only roughly. The polaron's binding and mass count as no value, and α is rough, since the length is too short for a model that treats the crystal as a continuum.", "The remaining notes are on the crystal's structure and ground state.", "Its volume ends 8% smaller than in the measured structure from which it began. The calculation leaves out thermal and zero-point expansion."]}, "run_times": {"this_property": ["r²SCAN+rVV10 finite-difference Γ-point phonons with their ground state (26 atoms, 4×4×4 k-mesh): 5.3 min on 16 vCPUs (Intel Xeon).", "r²SCAN DFPT permittivity and Born charges with their ground state (26 atoms, 4×4×4 k-mesh, further k-points of its own for the field's response): 17 s on 16 vCPUs (Intel Xeon).", "r²SCAN+rVV10 single point with band energies, 4 runs (26 atoms, 4×4×4 k-mesh): from 4 s to 8 s (both of those: bands at 37 k-points) on 16 vCPUs, summing to 24 s.", "Together these used 95 vCPU-minutes."]}}